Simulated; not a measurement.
{"formula": "HfTi3Bi3", "space_group": "R-3", "property": "plasma frequency and Fermi velocity", "method": {"name": "r²SCAN", "program": "The DFT code and BoltzTraP2 26.3.1", "known_error": "In our tests on 28 metals, its plasma frequencies missed the measured ones by 13% in the median and were mostly too high, most of all in the magnets Fe and FeSn, at 1.7 and 2.6 times the measured."}, "notes": ["BoltzTraP2 interpolated the bands from 825 irreducible k-points. The sums over the Fermi surface are at 300 K, without spin–orbit coupling. The plasma frequency is Drude's, unscreened. All electrons are taken to have one mean free path λ, which isn't calculated. Correlations that make electrons heavier are left out.", "These are the figures of the magnetic order that is given, and can change much with that order.", "The remaining notes are on the crystal's structure and ground state.", "r²SCAN can give a metal moments that are too large, or that the real one lacks, and can choose the wrong order."], "values": {"plasma_frequency_eV": 1.8, "rms_fermi_velocity_1e5_m_per_s": 2.55, "resistivity_times_mean_free_path_1e-16_ohm_m2": 41.1, "lowest_plasma_frequency_eV": 1.63, "highest_plasma_frequency_eV": 1.89, "resistivity_times_mean_free_path_along_best_axis_1e-16_ohm_m2": 36.1, "resistivity_times_mean_free_path_along_worst_axis_1e-16_ohm_m2": 56.6, "spin_polarisation_of_current_percent": 13}, "structure": {"cell": {"a": 8, "c": 18.325}, "sites": [["Hf", "6c", 0, 0, 0.1622], ["Ti", "18f", 0.0036, 0.2394, 0.5561], ["Bi", "18f", 0.0097, 0.4047, 0.4042]], "relaxed_in": "r²SCAN", "starting_structure": "a calculated one from the Alexandria database"}, "ground_state": {"method": "r²SCAN", "program": "dft", "energy_above_hull_meV_per_atom": 68, "magnetic_order": "ferromagnetic"}, "notes_on_the_results": {"notes": ["The plasma frequency is 1.89 eV in the ab plane and 1.63 along c, with a root mean square of 1.80.", "The resistivity times λ is 36.1 × 10⁻¹⁶ Ω m² in the ab plane and 56.6 along c, with a harmonic mean of 41.1.", "The mean plasma frequency is 1.36 eV for the majority spin and 1.19 eV for the minority spin, which add in squares. In these sums the two spins have 0.23 and 0.23 states per eV and atom, with root-mean-square velocities of 2.71 and 2.39 × 10⁵ m/s. With one relaxation time, the current's spin polarisation is 13%, in favour of the majority spin."]}, "run_times": {"this_property": ["r²SCAN single point with band energies, 8 runs (14 atoms, 400 k-points, spin-polarised): from 53 s (bands at 294 k-points) to 3.2 min (bands at 320 k-points) on 16 vCPUs, summing to 18 min.", "BoltzTraP2, band interpolation and Boltzmann transport, 4 runs (14 atoms): from 5 s (11 bands, 40 irreducible k-points) to 8 s (12 bands, 825 irreducible k-points) on 4 vCPUs (AMD EPYC), summing to 25 s.", "Together these used 4.9 vCPU-hours."]}}